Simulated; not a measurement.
{"material": "amorphous Hf₀.₉Ca₀.₁O₁.₉ on InAlAs₂", "family": "amorphous insulators on silicon, germanium and other cubic channels", "design": {"channel": "InAlAs2", "host": "Hf", "guest": "Ca", "share": 0.1, "nitrogen": 0}, "what": "one cell of amorphous Hf₀.₉Ca₀.₁O₁.₉", "formula": "Ca3Hf31O65", "method": "Quenched from the melt with the learned potential PET-MAD, which also gave the vibrations, and relaxed with its cell in r²SCAN (our DFT code). The gap with vibrations is from one snapshot, so its difference from the gap at rest is noisy. A gap is at Γ. It passes over one filled level for every 20 anions, and up to as many empty ones that are spread over fewer than ten atoms. The optical permittivity is from r²SCAN in VASP.", "check_against_measurements": {"summary": "This method failed its check, against internal photoemission from one group on 12 channels and photoemission from seven groups on silicon. Between channels, a change in the insulator's conduction edge over the channel's valence edge was 0.68 eV off (root mean square), where 0.5 was allowed and predicting no change gives 0.70. A change of insulator was 0.69 eV off for electrons, against 0.64, and 0.87 for holes, against 0.92. Without silica, both were about twice as far off as predicting no change. Against internal photoemission, the conduction edges of insulators other than silica lay 0.5 eV too low on silicon, on average, and 0.5 eV too high on germanium. Barriers for holes were 0.7 eV too high on average, and Al₂O₃'s and HfO₂'s on silicon 0.9 to 2.3 eV too high. Nine of the alloy channels weren't compared, SiGe among them. The channel's gap, which the barrier for electrons subtracts, is unchecked, as are the density, the permittivity and the bonds.", "properties": {}}, "caveats": ["By our own rule, a cell is partly crystallised if its cations' strongest Bragg peak is over half a perfect crystal's. Glassy ones have 0.15 to 0.4 of it, and some lie between.", "The hybrid's gaps of these glasses can miss those of real films by about 2 eV either way. Silica's is 9.9 eV against a measured 8.9 (Afanas'ev and Stesmans, 2000)."], "quench_ps": 13.8, "partly_crystallised": false, "density_g_cm3": 8.532, "optical_permittivity_zz": 3.997, "gap_ev": {"r2scan": 4.625, "hse06": 5.726, "dielectric_dependent_pbe0": 6.489, "dielectric_dependent_pbe0_with_vibrations": 6.151}, "cations": {"Ca": {"anions_around": 7.0, "median_bond_angstrom": 2.419}, "Hf": {"anions_around": 6.29, "median_bond_angstrom": 2.1}}, "largest_force_left_ev_angstrom": 0.031, "structure_from_learned_potential": {"lattice_angstrom": [[10.965, 0.0, 0.0], [0.0, 10.965, 0.0], [0.0, 0.0, 10.965]], "sites_fractional": [["O", 0.4775, 0.4072, 0.4626], ["O", 0.8632, 0.6086, 0.8746], ["O", 0.8795, 0.2796, 0.8981], ["Ca", 0.4616, 0.1879, 0.4228], ["Hf", 0.215, 0.2505, 0.2121], ["O", 0.7137, 0.7954, 0.0287], ["Hf", 0.3691, 0.8978, 0.5542], ["Hf", 0.2668, 0.9738, 0.1145], ["O", 0.4117, 0.3337, 0.8281], ["O", 0.4125, 0.0389, 0.0099], ["Hf", 0.1484, 0.1382, 0.4859], ["O", 0.9899, 0.2449, 0.5462], ["O", 0.3464, 0.1083, 0.2349], ["Hf", 0.9233, 0.8606, 0.5747], ["O", 0.9002, 0.3385, 0.155], ["O", 0.6396, 0.5459, 0.9017], ["O", 0.1076, 0.3524, 0.7999], ["Hf", 0.9923, 0.2321, 0.7344], ["O", 0.34, 0.7927, 0.1244], ["O", 0.86, 0.8791, 0.2342], ["Hf", 0.864, 0.9614, 0.8499], ["Hf", 0.4161, 0.1432, 0.7834], ["O", 0.5291, 0.3064, 0.2446], ["O", 0.3218, 0.4819, 0.621], ["O", 0.8681, 0.4282, 0.6353], ["O", 0.6832, 0.454, 0.1466], ["O", 0.9761, 0.7361, 0.4543], ["O", 0.9453, 0.4615, 0.3941], ["Hf", 0.4735, 0.7477, 0.2564], ["O", 0.1711, 0.5966, 0.4764], ["Hf", 0.9857, 0.7739, 0.141], ["O", 0.6578, 0.3496, 0.7521], ["Hf", 0.7445, 0.5209, 0.7505], ["O", 0.2635, 0.275, 0.4123], ["Ca", 0.5005, 0.4419, 0.0104], ["Hf", 0.9837, 0.206, 0.0401], ["Hf", 0.7095, 0.2128, 0.862], ["Hf", 0.9688, 0.5709, 0.5431], ["O", 0.1125, 0.3432, 0.0641], ["Hf", 0.8208, 0.3097, 0.4887], ["O", 0.7746, 0.8919, 0.7009], ["O", 0.8335, 0.1913, 0.3473], ["Hf", 0.2928, 0.4614, 0.4202], ["Hf", 0.2425, 0.349, 0.9203], ["Hf", 0.6871, 0.0419, 0.6094], ["Hf", 0.4865, 0.399, 0.6511], ["O", 0.3362, 0.9819, 0.7259], ["O", 0.6069, 0.2575, 0.0042], ["O", 0.8882, 0.0887, 0.1412], ["O", 0.6458, 0.1111, 0.1927], ["O", 0.8298, 0.1205, 0.7268], ["O", 0.4159, 0.7316, 0.6245], ["O", 0.431, 0.2202, 0.6241], ["O", 0.593, 0.0939, 0.7706], ["O", 0.6009, 0.5483, 0.646], ["O", 0.0651, 0.6044, 0.6949], ["Hf", 0.4839, 0.166, 0.117], ["Hf", 0.1711, 0.9965, 0.8119], ["O", 0.1461, 0.1162, 0.0944], ["O", 0.8846, 0.6156, 0.1449], ["Hf", 0.9301, 0.0383, 0.3205], ["O", 0.1707, 0.4244, 0.2734], ["O", 0.5492, 0.9437, 0.5418], ["O", 0.2216, 0.7206, 0.8162], ["O", 0.3096, 0.5224, 0.9618], ["O", 0.0861, 0.6603, 0.2538], ["O", 0.5459, 0.6234, 0.1356], ["O", 0.0086, 0.0852, 0.8809], ["O", 0.386, 0.5537, 0.2975], ["O", 0.5929, 0.6604, 0.375], ["O", 0.7438, 0.0396, 0.9573], ["O", 0.6775, 0.2051, 0.5342], ["O", 0.078, 0.1556, 0.3149], ["O", 0.0904, 0.6601, 0.012], ["O", 0.3472, 0.2951, 0.0775], ["O", 0.195, 0.814, 0.5697], ["O", 0.2481, 0.1574, 0.8662], ["Hf", 0.5669, 0.4922, 0.3021], ["Hf", 0.7202, 0.6173, 0.0466], ["O", 0.9439, 0.8404, 0.967], ["O", 0.1156, 0.8908, 0.2254], ["O", 0.3385, 0.8115, 0.3781], ["O", 0.8165, 0.9757, 0.4797], ["Hf", 0.0037, 0.484, 0.2239], ["O", 0.3015, 0.0473, 0.4778], ["Hf", 0.2646, 0.6936, 0.989], ["Hf", 0.1504, 0.7839, 0.3839], ["Hf", 0.2529, 0.6528, 0.6477], ["Ca", 0.6207, 0.731, 0.5626], ["O", 0.716, 0.3952, 0.3678], ["O", 0.0486, 0.963, 0.4553], ["O", 0.1124, 0.103, 0.6679], ["O", 0.0137, 0.8713, 0.7438], ["Hf", 0.7197, 0.9466, 0.1279], ["O", 0.5754, 0.8868, 0.2205], ["O", 0.1966, 0.8958, 0.9642], ["Hf", 0.0145, 0.7013, 0.8464], ["Hf", 0.729, 0.2824, 0.2128], ["O", 0.8303, 0.672, 0.6178]]}, "structure_after_r2scan": {"lattice_angstrom": [[11.101, -0.242, 0.227], [-0.242, 10.731, 0.188], [0.227, 0.188, 10.949]], "sites_fractional": [["O", 0.4769, 0.4096, 0.4594], ["O", 0.8622, 0.603, 0.8785], ["O", 0.877, 0.2824, 0.8951], ["Ca", 0.4615, 0.1875, 0.4282], ["Hf", 0.2152, 0.2531, 0.2116], ["O", 0.7387, 0.8179, 0.0067], ["Hf", 0.366, 0.8992, 0.5616], ["Hf", 0.2623, 0.9786, 0.1098], ["O", 0.4118, 0.3336, 0.8268], ["O", 0.414, 0.0517, 0.9981], ["Hf", 0.1452, 0.134, 0.488], ["O", 0.9914, 0.2444, 0.5425], ["O", 0.3406, 0.1031, 0.2308], ["Hf", 0.9143, 0.8513, 0.5832], ["O", 0.9011, 0.3444, 0.1458], ["O", 0.6394, 0.5631, 0.8952], ["O", 0.1059, 0.3434, 0.8136], ["Hf", 0.9862, 0.233, 0.7329], ["O", 0.3356, 0.7934, 0.1241], ["O", 0.8585, 0.8763, 0.2387], ["Hf", 0.8481, 0.9388, 0.8659], ["Hf", 0.416, 0.132, 0.7985], ["O", 0.5279, 0.3081, 0.2426], ["O", 0.3179, 0.473, 0.6188], ["O", 0.8696, 0.4217, 0.635], ["O", 0.6868, 0.4603, 0.1384], ["O", 0.9812, 0.7372, 0.4563], ["O", 0.948, 0.4618, 0.3868], ["Hf", 0.4673, 0.747, 0.2501], ["O", 0.1698, 0.5896, 0.4777], ["Hf", 0.9874, 0.7782, 0.148], ["O", 0.655, 0.351, 0.7511], ["Hf", 0.7412, 0.5244, 0.7444], ["O", 0.2673, 0.273, 0.4076], ["Ca", 0.5007, 0.4507, 0.0067], ["Hf", 0.985, 0.2106, 0.0333], ["Hf", 0.7095, 0.2114, 0.8602], ["Hf", 0.9752, 0.5663, 0.538], ["O", 0.1159, 0.3511, 0.0706], ["Hf", 0.8285, 0.3119, 0.4811], ["O", 0.7652, 0.8802, 0.7128], ["O", 0.835, 0.1908, 0.3449], ["Hf", 0.2947, 0.4598, 0.4193], ["Hf", 0.2468, 0.3462, 0.92], ["Hf", 0.686, 0.0383, 0.6184], ["Hf", 0.4837, 0.3967, 0.6505], ["O", 0.328, 0.9774, 0.7316], ["O", 0.6028, 0.2637, 0.9968], ["O", 0.8924, 0.0879, 0.1441], ["O", 0.649, 0.1184, 0.1913], ["O", 0.8286, 0.1139, 0.7305], ["O", 0.4096, 0.7267, 0.6258], ["O", 0.4401, 0.2121, 0.6312], ["O", 0.5919, 0.0845, 0.7786], ["O", 0.6001, 0.5501, 0.6431], ["O", 0.0578, 0.599, 0.6961], ["Hf", 0.487, 0.1687, 0.1194], ["Hf", 0.1569, 0.9963, 0.8145], ["O", 0.1455, 0.1208, 0.09], ["O", 0.8835, 0.6206, 0.1481], ["Hf", 0.9292, 0.0371, 0.3268], ["O", 0.1738, 0.428, 0.2748], ["O", 0.5458, 0.9479, 0.5441], ["O", 0.2147, 0.7156, 0.8161], ["O", 0.3152, 0.5261, 0.9526], ["O", 0.0898, 0.6643, 0.2552], ["O", 0.5574, 0.6351, 0.1282], ["O", 0.9993, 0.08, 0.8849], ["O", 0.3915, 0.5526, 0.2887], ["O", 0.5882, 0.6674, 0.3692], ["O", 0.7473, 0.0508, 0.9652], ["O", 0.6847, 0.204, 0.5395], ["O", 0.0773, 0.158, 0.3161], ["O", 0.0919, 0.641, 0.0211], ["O", 0.3502, 0.2974, 0.0755], ["O", 0.1941, 0.8082, 0.5711], ["O", 0.2436, 0.1535, 0.8675], ["Hf", 0.5722, 0.4961, 0.2991], ["Hf", 0.7293, 0.6255, 0.0365], ["O", 0.9625, 0.8328, 0.9706], ["O", 0.1165, 0.9006, 0.232], ["O", 0.3414, 0.8106, 0.379], ["O", 0.8123, 0.9668, 0.4859], ["Hf", 0.017, 0.4871, 0.2098], ["O", 0.2966, 0.0445, 0.4791], ["Hf", 0.2625, 0.6941, 0.9887], ["Hf", 0.1554, 0.7874, 0.3852], ["Hf", 0.2463, 0.6427, 0.6493], ["Ca", 0.6128, 0.7353, 0.5543], ["O", 0.7161, 0.3971, 0.3651], ["O", 0.044, 0.9656, 0.4646], ["O", 0.1136, 0.1109, 0.6715], ["O", 0.0036, 0.866, 0.7464], ["Hf", 0.7264, 0.9562, 0.1329], ["O", 0.5712, 0.8927, 0.2058], ["O", 0.198, 0.8901, 0.9652], ["Hf", 0.0205, 0.6917, 0.8536], ["Hf", 0.7326, 0.2904, 0.2127], ["O", 0.8299, 0.6664, 0.6153]]}, "run_times": ["r²SCAN and HSE06 on the channel's crystal in our DFT code (8 atoms): 322 s on 16 vCPUs (Intel Xeon).", "melt, quench and vibrations of the glass with PET-MAD, 6 runs (99 atoms): 1,165 to 2,119 s each on 4 vCPUs (AMD EPYC, Intel Xeon).", "r²SCAN relaxation of the glass in our DFT code, 6 runs (99 atoms): 106 to 568 s each on 16 vCPUs (AMD EPYC, Intel Xeon).", "levels of the glass in our DFT code, once with HSE06 and twice with dielectric-dependent PBE0, 6 runs (99 atoms): 459 to 1,024 s each on 16 vCPUs (AMD EPYC, Intel Xeon).", "melt and quench of the insulator on the channel with PET-MAD, 10 runs (239 atoms): 712 to 2,001 s each on 16 vCPUs (AMD EPYC, Intel Xeon).", "r²SCAN relaxation of the stack in our DFT code, 10 runs (239 atoms): 328 to 1,523 s each on 16 vCPUs (AMD EPYC, Intel Xeon)."]}